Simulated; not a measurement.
{"formula": "BaNi2V2O8", "space_group": "R-3", "property": "surface energy and band edges", "of": {"face": "(0 1 -1 5)", "termination": "O, with 2 O at 0.60 Å beneath it as cut"}, "method": {"name": "r²SCAN+U (U = 2.4 eV on Ni and 1 eV on V) on a slab, with HSE06 for the band edges that are marked so", "program": "dft", "known_error": "Magnets with a gap are untested, and on ten faces of other crystals ionisation energies were on average 0.8 eV too low in r²SCAN and 0.4 eV off in HSE06, and up to 1.7 and 1.1 too low. No slab in those tests had a U."}, "notes": ["The slab was started in the crystal's magnetic order, and no other was tried at the face.", "The band edges are the crystal's own, and leave out the face's states in the gap.", "The moments are sizes, for each element's outermost atoms, however deep those lie. Each is within a sphere whose radius is about 0.4 of its atom's shortest bond, so a change in that bond at the face changes the value by that alone.", "The cut breaks 11.4 Ba–O (2.93 to 3.06 Å), 3.8 Ni–O (2.06 Å) and 3.8 V–O (1.74 Å) bonds per nm², for the two new faces together.", "With a U, the d or f electrons at a face may have several states, and no other was sought.", "The slab is bare and stoichiometric. A learned potential (PET-OMat) chose its cut and starting positions, from which r²SCAN+U relaxed it, with its middle held. A reconstruction may have been missed.", "The remaining notes are on the crystal's structure and ground state.", "In our tests on oxides of divalent Mn or Ni, the gap in r²SCAN with a U was mostly too narrow, by up to 1.8 eV.", "r²SCAN+U can choose the wrong magnetic order, or give one to a crystal that really has none."], "caution": "Some of these results are doubtful; see the notes after them.", "structure": {"cell": {"a": 5.021, "c": 22.638}, "sites": [["Ba", "3a", 0, 0, 0], ["Ni", "6c", 0, 0, 0.1694], ["V", "6c", 0, 0, 0.425], ["O", "6c", 0, 0, 0.3516], ["O", "18f", 0.0028, 0.3449, 0.781]], "relaxed_in": "r²SCAN+U (U = 2.4 eV on Ni and 1 eV on V)", "starting_structure": "a measured one from the Crystallography Open Database", "slab": {"atoms": 78, "thickness_A": 18.8, "surface_cell": {"a": 5.02, "b": 10.76, "gamma": 76.5}}}, "values": {"surface_energy_J_per_m2": 0.85, "ionisation_energy_eV": 7.37, "electron_affinity_eV": 4.22, "ionisation_energy_hse06_eV": 8.0, "electron_affinity_hse06_eV": 3.8, "gap_at_face_eV": 2.96, "filled_surface_states_above_valence_top_eV": 0.19, "tensile_surface_stress_averaged_over_directions_N_per_m": 1.1, "outer_atoms_move_out_from_slab_middle_A": {"O": -0.14}, "moment_within_spheres_of_topmost_atoms_μB": {"Ni": 1.64}, "their_moment_within_spheres_in_the_crystal_μB": {"Ni": 1.68}}, "ground_state": {"method": "r²SCAN+U", "program": "dft", "energy_above_hull_meV_per_atom": 0, "magnetic_order": "antiferromagnetic"}, "notes_on_the_results": {"notes": ["Relaxing forms new V–O bonds of 1.77 Å in place of severed ones.", "It moves O atoms by up to 2.7 Å, so the values are of a face that has rearranged, and may no longer end as it was cut.", "Another cut of this face gives 0.8 J/m²."]}, "run_times": {"this_property": ["The learned potential PET-OMat, first guess at the structure, which DFT may not use (13 atoms): 7 s on 4 vCPUs (AMD EPYC).", "The learned potential PET-OMat, screening and relaxations of candidate slabs, 4 runs: from 1.7 min (at most 96 atoms, 1 face) to 6.5 min (at most 96 atoms, 13 faces) on 16 vCPUs (AMD EPYC), summing to 14 min.", "r²SCAN+U relaxation in a fixed cell, 8 runs (8 k-points, spin-polarised, cell with vacuum): from 38 s (39 atoms, 5 steps) to 2.8 min (78 atoms, 7 steps) on 16 vCPUs, summing to 15 min.", "r²SCAN+U single point, 13 runs (spin-polarised): from 22 s (39 atoms, 6 k-points, cell with vacuum) to 2.1 min (78 atoms, 12 k-points, cell with vacuum) on 16 vCPUs (AMD EPYC), summing to 13 min.", "r²SCAN+U single point, 2 runs (13 atoms, spin-polarised): 26 s (64 k-points) and 35 s (72 k-points) on 4 vCPUs (AMD EPYC).", "r²SCAN+U single point with band energies, 4 runs (spin-polarised, cell with vacuum): from 2.9 min (65 atoms, 12 k-points, bands at 29 k-points) to 5.0 min (78 atoms, 12 k-points, bands at 29 k-points) on 16 vCPUs (AMD EPYC), summing to 17 min.", "r²SCAN+U single point with band energies, 2 runs (13 atoms, bands at 1 k-point, spin-polarised): 12 s (32 k-points) and 20 s (49 k-points) on 4 vCPUs (AMD EPYC).", "HSE06 single point with band energies (13 atoms, 32 k-points, bands at 3 k-points, spin-polarised): 44 s on 16 vCPUs (AMD EPYC).", "HSE06 single point, 4 runs (6 k-points, spin-polarised, cell with vacuum): from 2.6 min (39 atoms) to 5.6 min (52 atoms) on 16 vCPUs (AMD EPYC), summing to 16 min.", "Together these used 20 vCPU-hours.", "These runs were for 4 cuts of its faces together."]}}